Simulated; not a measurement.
{"formula": "In(SeH)Se", "space_group": "Cc", "property": "electric field gradients and quadrupole couplings", "method": {"name": "r²SCAN+rVV10", "program": "dft", "known_error": "In our tests on 74 crystals, 83 quadrupole couplings of various elements lay typically 10% from the measured ones, and within 25% four times in five, though small ones can be far off."}, "notes": ["The gradients are for atoms at rest. Vzz is the tensor's principal value of largest size. A coupling is the size of eQVzz/h, for the isotope's tabulated quadrupole moment Q (Stone, IAEA, INDC(NDS)-0833, 2021). A site's number counts its element's sites in the structure's order.", "Spin–orbit coupling is left out, which can move the gradients at and beside In. In our tests it moved some heavy elements' by next to nothing, and Bi's in Bi₂Se₃ by over half.", "Our tests had no ²H."], "caution": "The crystal's structure or ground state is in some doubt; see the notes after the results.", "values": {"sites": {"In": {"Vzz_1e21_V_per_m2": -10.3, "asymmetry": 0.13, "Vzz_axis": "towards a neighbouring Se", "isotope": "115In", "quadrupole_coupling_size_MHz": 193, "highest_NQR_line_MHz": 32.1}, "H": {"Vzz_1e21_V_per_m2": 1.54, "asymmetry": 0.12, "isotope": "2H", "quadrupole_coupling_size_MHz": 0.106, "highest_NQR_line_MHz": 0.083}, "Se1": {"Vzz_1e21_V_per_m2": -39.8, "asymmetry": 0.35}, "Se2": {"Vzz_1e21_V_per_m2": -9.54, "asymmetry": 0.17}}}, "structure": {"cell": {"a": 13.961, "b": 4.061, "c": 6.965, "beta": 99.6}, "sites": [["In", "4a", 0, 0.2437, 0], ["H", "4a", 0.1857, 0.4381, 0.2338], ["Se", "4a", 0.1831, 0.2075, 0.068], ["Se", "4a", 0.4111, 0.246, 0.8046]], "relaxed_in": "r²SCAN+rVV10", "starting_structure": "a calculated one from the Alexandria database"}, "ground_state": {"method": "r²SCAN+rVV10", "program": "dft", "energy_above_hull_meV_per_atom": 6, "magnetic_order": "none"}, "notes_on_the_results": {"notes": ["Among the atoms of In, Vzz lies along 2 different directions.", "By Löwdin's projections, In's p orbital along the axis of Vzz holds 0.56 electrons, and the two across it 0.50 each on average. These counts move charge from anions to cations, so they compare only between sites with like neighbours, and to about 0.03 electron. In our tests an imbalance of under 0.2 electron followed the gradient poorly.", "The remaining notes are on the crystal's structure and ground state.", "At its size, the gap in r²SCAN+rVV10 is typically 20 to 40% too narrow, by our tests, and can be under half the real one."]}, "run_times": {"this_property": ["r²SCAN+rVV10 single point with electric field gradients (8 atoms, 192 k-points): 43 s on 4 vCPUs (Intel Xeon).", "r²SCAN+rVV10 single point (8 atoms, 192 k-points): 43 s on 4 vCPUs (Intel Xeon).", "Together these used 5.7 vCPU-minutes."]}}